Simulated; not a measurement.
{"formula": "Sc5Ag4Si6", "space_group": "Immm", "property": "surface energy and work function", "of": {"face": "(0 0 1)", "termination": "Sc, with 2 Ag at 1.32 Å beneath it as cut"}, "method": {"name": "r²SCAN on a slab", "program": "dft", "known_error": "In our r²SCAN tests, work functions were 0.2 eV too low on average and up to 0.7 (37 faces of 16 crystals), and five elements' mean surface energies within 21% of measurement; compounds' are untested."}, "notes": ["The surface stress is rough: in our test on one face of a metal, it went from 0.8 to 1.9 N/m with the mesh and the thickness.", "The cut isn't flat, but goes round some atoms.", "The slab is bare and stoichiometric. A learned potential (PET-OMat) chose its cut and starting positions, from which r²SCAN relaxed it. A reconstruction may have been missed, and no other thickness was tried."], "caution": "Some of these results are doubtful; see the notes after them.", "structure": {"cell": {"a": 4.041, "b": 9.765, "c": 13.379}, "sites": [["Sc", "2a", 0, 0, 0], ["Sc", "4h", 0, 0.1689, 0.5], ["Sc", "4i", 0, 0, 0.2692], ["Ag", "8l", 0, 0.2711, 0.1701], ["Si", "4j", 0.5, 0, 0.4133], ["Si", "8l", 0, 0.3817, 0.3623]], "relaxed_in": "r²SCAN", "starting_structure": "a calculated one, made by putting other elements into a structure from the Materials Project or the Crystallography Open Database and relaxing it with the learned potential PET-OMat", "slab": {"atoms": 30, "thickness_A": 13.4, "surface_cell": {"a": 4.04, "b": 9.77, "gamma": 90.0}}}, "values": {"surface_energy_J_per_m2": 1.41, "work_function_eV": 2.46, "tensile_surface_stress_averaged_over_directions_N_per_m": -1.2, "outer_atoms_move_out_from_slab_middle_A": {"Sc": -0.22}}, "ground_state": {"method": "r²SCAN", "program": "dft", "energy_above_hull_meV_per_atom": 58, "magnetic_order": "ferromagnetic", "kind_of_order_is_decided_in_this_method": false}, "notes_on_the_results": {"notes": ["The slab loses the crystal's weak moments, of up to 0.06 μB, so its energy is counted from the crystal without them. A run can lose moments even where they would lower its energy, so a slab with moments may be lower.", "The cut breaks 20.3 Sc–Ag (3.12 Å), 10.1 Ag–Ag (2.97 Å), 10.1 Ag–Si (2.79 Å), 10.1 Sc–Sc (3.50 Å) and 10.1 Sc–Si (2.79 Å) bonds per nm², for the two new faces together.", "The remaining notes are on the crystal's structure and ground state.", "The magnetic order is undecided, since the lowest states are too close to rank with confidence. DFT often gives a metal weak moments that the real one lacks, so this one's may not be real."]}, "run_times": {"this_property": ["The learned potential PET-OMat, first guess at the structure, which DFT may not use (15 atoms): 13 s on 4 vCPUs (AMD EPYC).", "The learned potential PET-OMat, screening and relaxations of candidate slabs, 3 runs (at most 96 atoms): from 69 s (1 face) to 6.3 min (15 faces) on 16 vCPUs (AMD EPYC), summing to 9.7 min.", "r²SCAN relaxation in a fixed cell, 5 runs (spin-polarised, cell with vacuum): from 47 s (30 atoms, 36 k-points, 6 steps) to 6.4 min (30 atoms, 45 k-points, 5 steps) on 16 vCPUs, summing to 17 min.", "r²SCAN single point, 11 runs: from 19 s (30 atoms, 84 k-points, cell with vacuum) to 11 min (90 atoms, 30 k-points, spin-polarised, cell with vacuum) on 16 vCPUs, summing to 39 min.", "Together these used 18 vCPU-hours.", "These runs were for 3 cuts of its faces together."]}}